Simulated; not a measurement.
{"pair": "Be–Ar", "atomic_numbers": [4, 18], "series": ["Short-range repulsion between Be and another atom", "Short-range repulsion between Ar and another atom"], "about": "The energy of two neutral atoms as they're pushed together, over that of the separate atoms in the same method. It sets how an ion scatters and slows in plasma etching, sputtering and implantation. Each value is that of the lowest electronic state found with the nuclei at rest. A real collision can be too fast to stay in that state, and can eject electrons, and in a solid the neighbours change the last few eV.", "method": "All-electron calculations in PySCF, spin-unrestricted, with scalar relativity (spin-free X2C), Gaussian nuclei, density fitting and no spin–orbit coupling. The basis is Dyall's uncontracted all-electron triple-zeta one, to which we added even-tempered diffuse functions, and d and f functions in its gaps. It has no counterpoise correction. Of the functionals, r²SCAN is the main one, and only ωB97M-V has a term for dispersion.", "search": "At each distance r²SCAN searched the spins and the numbers of filled σ, π, δ and φ orbitals, in the like double-zeta basis, with real orbitals and the symmetry C2v. It moved one electron at a time, tried the neighbouring distances' configurations and orbitals, and tried opposite spins on the two atoms. The other methods ranked up to twelve of its configurations within 2 eV of its lowest, in that basis. Its own lowest few and each of theirs were then run in the triple-zeta basis, where each method gives its lowest. They all start from r²SCAN's orbitals, so they can miss a state that it puts higher or lacks, as where Hartree–Fock would part the two spins further, or slide into another of the same symmetry. No solution's stability was tested, so one may be a saddle point, and too high. For each free atom, up to eight within 2 eV were run in every method. A d-block atom was also run from every high-spin filling of its s and d orbitals, and of their hybrids. Under about 100 eV, Hartree–Fock then made a like search of its own for the pair, and gives the lower of its two results. MP2 and CCSD(T) weren't run on that search's states.", "correlated_methods": "CCSD(T) is unrestricted MP2 in the triple-zeta basis, plus the difference between CCSD(T) and MP2 in the double-zeta one, without its highest empty orbitals. For the pair it's the lowest over the configurations that are lowest in r²SCAN, ωB97M-V or MP2. A run with an amplitude over 0.6 has broken down, and isn't counted, for the pair or for an atom. CCSD(T) also needs the same Hartree–Fock determinant in both bases. So under 100 eV it isn't given where a jump in the difference between their MP2 correlation energies suggests otherwise, as at about 0.2% of points. MP2 and CCSD(T) correlate all 22 electrons.", "formulas": "ZBL, Kr–C and Molière aren't calculations of this pair. They're the general screened Coulomb formulas that simulators of sputtering and implantation use, with the last two on Firsov's screening length, as in SDTrimSP's manual (Mutzke et al., report IPP 2019-02).", "numerical_checks": "A sample of 89 pairs was searched again, about twice as widely. Atoms with open d shells are the hardest to search, and there is one such atom in 39 of those pairs, and two in 14. Of the sample's 1845 distances, the second search was over 0.05 eV lower at 5 (at worst by 0.08 eV, for Mg–La at 2.2 Å, or 4% of its energy of 2.11 eV), and the first at 4 (at worst by 0.12 eV, for Br–Zr at 2 Å, or 7.1% of its energy of -1.67 eV). At 24 test geometries of 12 pairs, a much finer grid, exact integrals on the same density, and dropping fewer nearly dependent functions each moved r²SCAN's repulsion by at most 0.004 eV, and at most 0.7%.", "lab_check": "This sort of pair hasn't been checked against measurements, which we have only for pairs of noble gases. Pairs of noble gases missed our check against 26 curves of 14 pairs, which were fitted to the scattering of fast beams between 1954 and 1974, and mostly come from one review (Leonas, Sov. Phys. Usp. 15, 266 (1973)). At the middles of those curves, from 0.4 to 78 eV, r²SCAN's closest approach is off by a mean 5.4% (the mark was 5%, the signed mean is +3.7% and the worst 13%), CCSD(T)'s by 5.4% and the ZBL formula's by 9.7%. In its changes between pairs, of a mean 0.61 Å, r²SCAN is off by 21% (the mark was a third), with the right sign in 219 of the 222 over 0.1 Å.", "free_atoms_in_r²SCAN": {"Be": {"spin": 0, "highest_filled_level_eV": -5.75}, "Ar": {"spin": 0, "highest_filled_level_eV": -10.71}}, "energies_eV": [{"distance_Å": 0.07, "r²SCAN": 9332.3, "LDA": 9328.8, "PBE0": 9332.5, "ωB97M-V": 9334.8, "Hartree–Fock": 9337.7, "MP2": 9334.1, "CCSD(T)": 9334.6, "ZBL": 9058.9, "Kr–C": 9418.5, "Molière": 8959.5}, {"distance_Å": 0.1, "r²SCAN": 5549.2, "LDA": 5545.4, "PBE0": 5549.0, "ωB97M-V": 5550.9, "Hartree–Fock": 5553.7, "MP2": 5550.0, "CCSD(T)": 5550.6, "ZBL": 5343.4, "Kr–C": 5584.9, "Molière": 5326.9}, {"distance_Å": 0.125, "r²SCAN": 3916.4, "LDA": 3912.3, "PBE0": 3916.0, "ωB97M-V": 3917.4, "Hartree–Fock": 3920.9, "MP2": 3916.9, "CCSD(T)": 3917.4, "ZBL": 3746.3, "Kr–C": 3931.2, "Molière": 3757.4}, {"distance_Å": 0.15, "r²SCAN": 2911.9, "LDA": 2907.5, "PBE0": 2911.5, "ωB97M-V": 2912.8, "Hartree–Fock": 2916.5, "MP2": 2912.5, "CCSD(T)": 2913.1, "ZBL": 2755.7, "Kr–C": 2905.5, "Molière": 2781.1}, {"distance_Å": 0.2, "r²SCAN": 1785.5, "LDA": 1780.8, "PBE0": 1785.4, "ωB97M-V": 1786.6, "Hartree–Fock": 1790.9, "MP2": 1787.0, "CCSD(T)": 1787.6, "ZBL": 1635.9, "Kr–C": 1747.5, "Molière": 1677.4}, {"distance_Å": 0.25, "r²SCAN": 1180.7, "LDA": 1176.2, "PBE0": 1180.7, "ωB97M-V": 1181.8, "Hartree–Fock": 1185.7, "MP2": 1182.3, "CCSD(T)": 1182.8, "ZBL": 1051.9, "Kr–C": 1143.1, "Molière": 1103.7}, {"distance_Å": 0.3, "r²SCAN": 808.3, "LDA": 804.3, "PBE0": 808.4, "ωB97M-V": 809.3, "Hartree–Fock": 812.6, "MP2": 809.7, "CCSD(T)": 810.2, "ZBL": 713.1, "Kr–C": 789.9, "Molière": 771.1}, {"distance_Å": 0.35, "r²SCAN": 567.4, "LDA": 564.0, "PBE0": 567.5, "ωB97M-V": 568.3, "Hartree–Fock": 571.2, "MP2": 568.4, "CCSD(T)": 568.9, "ZBL": 502.4, "Kr–C": 567.2, "Molière": 562.9}, {"distance_Å": 0.4, "r²SCAN": 408.6, "LDA": 405.6, "PBE0": 408.8, "ωB97M-V": 409.5, "Hartree–Fock": 412.2, "MP2": 409.5, "CCSD(T)": 409.9, "ZBL": 364.6, "Kr–C": 419.1, "Molière": 424.9}, {"distance_Å": 0.45, "r²SCAN": 302.4, "LDA": 299.6, "PBE0": 302.6, "ωB97M-V": 303.3, "Hartree–Fock": 305.7, "MP2": 303.2, "CCSD(T)": 303.6, "ZBL": 271.0, "Kr–C": 316.7, "Molière": 329.0}, {"distance_Å": 0.5, "r²SCAN": 230.3, "LDA": 227.7, "PBE0": 230.5, "ωB97M-V": 231.2, "Hartree–Fock": 233.3, "MP2": 231.2, "CCSD(T)": 231.5, "ZBL": 205.5, "Kr–C": 243.6, "Molière": 259.9}, {"distance_Å": 0.6, "r²SCAN": 145.2, "LDA": 143.0, "PBE0": 145.2, "ωB97M-V": 145.8, "Hartree–Fock": 147.2, "MP2": 145.9, "CCSD(T)": 146.1, "ZBL": 124.0, "Kr–C": 150.4, "Molière": 169.6}, {"distance_Å": 0.7, "r²SCAN": 98.27, "LDA": 96.49, "PBE0": 98.31, "ωB97M-V": 98.64, "Hartree–Fock": 100.0, "MP2": 98.6, "CCSD(T)": 98.71, "ZBL": 78.66, "Kr–C": 97.08, "Molière": 115.3}, {"distance_Å": 0.8, "r²SCAN": 67.0, "LDA": 65.04, "PBE0": 66.75, "ωB97M-V": 66.93, "Hartree–Fock": 68.49, "MP2": 66.93, "CCSD(T)": 67.1, "ZBL": 51.81, "Kr–C": 64.89, "Molière": 80.56}, {"distance_Å": 0.9, "r²SCAN": 44.74, "LDA": 43.05, "PBE0": 44.51, "ωB97M-V": 44.68, "Hartree–Fock": 46.11, "MP2": 44.66, "CCSD(T)": 44.86, "ZBL": 35.14, "Kr–C": 44.61, "Molière": 57.4}, {"distance_Å": 1.0, "r²SCAN": 29.46, "LDA": 28.05, "PBE0": 29.28, "ωB97M-V": 29.43, "Hartree–Fock": 30.64, "MP2": 29.38, "CCSD(T)": 29.59, "ZBL": 24.39, "Kr–C": 31.38, "Molière": 41.49}, {"distance_Å": 1.1, "r²SCAN": 19.36, "LDA": 18.19, "PBE0": 19.22, "ωB97M-V": 19.35, "Hartree–Fock": 20.35, "MP2": 19.29, "CCSD(T)": 19.47, "ZBL": 17.25, "Kr–C": 22.5, "Molière": 30.32}, {"distance_Å": 1.2, "r²SCAN": 12.83, "LDA": 11.86, "PBE0": 12.73, "ωB97M-V": 12.84, "Hartree–Fock": 13.65, "MP2": 12.78, "CCSD(T)": 12.92, "ZBL": 12.4, "Kr–C": 16.38, "Molière": 22.36}, {"distance_Å": 1.3, "r²SCAN": 8.654, "LDA": 7.845, "PBE0": 8.577, "ωB97M-V": 8.688, "Hartree–Fock": 9.348, "MP2": 8.615, "CCSD(T)": 8.723, "ZBL": 9.04, "Kr–C": 12.09, "Molière": 16.61}, {"distance_Å": 1.4, "r²SCAN": 5.991, "LDA": 5.308, "PBE0": 5.935, "ωB97M-V": 6.04, "Hartree–Fock": 6.59, "MP2": 5.97, "CCSD(T)": 6.044, "ZBL": 6.67, "Kr–C": 9.014, "Molière": 12.41}, {"distance_Å": 1.5, "r²SCAN": 4.283, "LDA": 3.7, "PBE0": 4.245, "ωB97M-V": 4.345, "Hartree–Fock": 4.819, "MP2": 4.283, "CCSD(T)": 4.327, "ZBL": 4.975, "Kr–C": 6.783, "Molière": 9.32}, {"distance_Å": 1.6, "r²SCAN": 3.17, "LDA": 2.665, "PBE0": 3.148, "ωB97M-V": 3.241, "Hartree–Fock": 3.668, "MP2": 3.193, "CCSD(T)": 3.214, "ZBL": 3.749, "Kr–C": 5.143, "Molière": 7.032}, {"distance_Å": 1.8, "r²SCAN": 1.908, "LDA": 1.504, "PBE0": 1.901, "ωB97M-V": 1.978, "Hartree–Fock": 2.369, "MP2": 1.967, "CCSD(T)": 1.961, "ZBL": 2.189, "Kr–C": 3.011, "Molière": 4.049}, {"distance_Å": 2.0, "r²SCAN": 1.243, "LDA": 0.896, "PBE0": 1.234, "ωB97M-V": 1.289, "Hartree–Fock": 1.668, "MP2": 1.311, "CCSD(T)": 1.303, "ZBL": 1.32, "Kr–C": 1.796, "Molière": 2.361}, {"distance_Å": 2.2, "r²SCAN": 0.827, "LDA": 0.526, "PBE0": 0.809, "ωB97M-V": 0.842, "Hartree–Fock": 1.192, "MP2": 0.883, "CCSD(T)": 0.881, "ZBL": 0.82, "Kr–C": 1.086, "Molière": 1.39}, {"distance_Å": 2.4, "r²SCAN": 0.542, "LDA": 0.287, "PBE0": 0.519, "ωB97M-V": 0.535, "Hartree–Fock": 0.834, "MP2": 0.577, "CCSD(T)": 0.579, "ZBL": 0.523, "Kr–C": 0.663, "Molière": 0.826}, {"distance_Å": 2.6, "r²SCAN": 0.345, "LDA": 0.135, "PBE0": 0.322, "ωB97M-V": 0.327, "Hartree–Fock": 0.566, "MP2": 0.359, "CCSD(T)": 0.364, "ZBL": 0.341, "Kr–C": 0.409, "Molière": 0.494}, {"distance_Å": 2.8, "r²SCAN": 0.211, "LDA": 0.044, "PBE0": 0.191, "ωB97M-V": 0.19, "Hartree–Fock": 0.373, "MP2": 0.212, "CCSD(T)": 0.216, "ZBL": 0.226, "Kr–C": 0.253, "Molière": 0.297}, {"distance_Å": 3.0, "r²SCAN": 0.123, "LDA": -0.006, "PBE0": 0.108, "ωB97M-V": 0.105, "Hartree–Fock": 0.24, "MP2": 0.116, "CCSD(T)": 0.12, "ZBL": 0.152, "Kr–C": 0.158, "Molière": 0.18}, {"distance_Å": 3.25, "r²SCAN": 0.058, "LDA": -0.034, "PBE0": 0.048, "ωB97M-V": 0.043, "Hartree–Fock": 0.135, "MP2": 0.047, "CCSD(T)": 0.049, "ZBL": 0.095, "Kr–C": 0.088, "Molière": 0.096}, {"distance_Å": 3.5, "r²SCAN": 0.025, "LDA": -0.04, "PBE0": 0.018, "ωB97M-V": 0.011, "Hartree–Fock": 0.074, "MP2": 0.013, "CCSD(T)": 0.013, "ZBL": 0.06, "Kr–C": 0.05, "Molière": 0.052}], "closest_approach": {"about": "The turning point of a head-on collision with that energy in the centre-of-mass frame, by interpolating each method's energies.", "values": [{"energy_eV": 1, "distance_Å": {"r²SCAN": 2.107, "LDA": 1.958, "PBE0": 2.1, "ωB97M-V": 2.12, "Hartree–Fock": 2.3, "MP2": 2.138, "CCSD(T)": 2.136, "ZBL": 2.115, "Kr–C": 2.233, "Molière": 2.326}, "formulas'_errors_in_%_of_r²SCAN's_distance": {"ZBL": 0.4, "Kr–C": 6.0, "Molière": 10.4}, "of_the_methods_but_Hartree–Fock": {"spread_in_%_of_r²SCAN's_distance": 8.6, "against_ZBL": "they disagree on the sign"}}, {"energy_eV": 3, "distance_Å": {"r²SCAN": 1.62, "LDA": 1.563, "PBE0": 1.617, "ωB97M-V": 1.629, "Hartree–Fock": 1.686, "MP2": 1.623, "CCSD(T)": 1.625, "ZBL": 1.681, "Kr–C": 1.801, "Molière": 1.911}, "formulas'_errors_in_%_of_r²SCAN's_distance": {"ZBL": 3.8, "Kr–C": 11.2, "Molière": 17.9}, "of_the_methods_but_Hartree–Fock": {"spread_in_%_of_r²SCAN's_distance": 4.1, "against_ZBL": "all stop the atoms closer together"}}, {"energy_eV": 10, "distance_Å": {"r²SCAN": 1.263, "LDA": 1.241, "PBE0": 1.26, "ωB97M-V": 1.263, "Hartree–Fock": 1.282, "MP2": 1.261, "CCSD(T)": 1.265, "ZBL": 1.268, "Kr–C": 1.364, "Molière": 1.475}, "formulas'_errors_in_%_of_r²SCAN's_distance": {"ZBL": 0.4, "Kr–C": 8.1, "Molière": 16.8}, "of_the_methods_but_Hartree–Fock": {"spread_in_%_of_r²SCAN's_distance": 1.9, "against_ZBL": "all stop the atoms closer together"}}, {"energy_eV": 30, "distance_Å": {"r²SCAN": 0.996, "LDA": 0.984, "PBE0": 0.994, "ωB97M-V": 0.995, "Hartree–Fock": 1.005, "MP2": 0.995, "CCSD(T)": 0.997, "ZBL": 0.943, "Kr–C": 1.013, "Molière": 1.103}, "formulas'_errors_in_%_of_r²SCAN's_distance": {"ZBL": -5.3, "Kr–C": 1.8, "Molière": 10.8}, "of_the_methods_but_Hartree–Fock": {"spread_in_%_of_r²SCAN's_distance": 1.2, "against_ZBL": "all stop the atoms farther apart"}}, {"energy_eV": 100, "distance_Å": {"r²SCAN": 0.695, "LDA": 0.691, "PBE0": 0.696, "ωB97M-V": 0.696, "Hartree–Fock": 0.7, "MP2": 0.696, "CCSD(T)": 0.697, "ZBL": 0.646, "Kr–C": 0.693, "Molière": 0.739}, "formulas'_errors_in_%_of_r²SCAN's_distance": {"ZBL": -7.1, "Kr–C": -0.4, "Molière": 6.2}, "of_the_methods_but_Hartree–Fock": {"spread_in_%_of_r²SCAN's_distance": 0.8, "against_ZBL": "all stop the atoms farther apart"}}, {"energy_eV": 300, "distance_Å": {"r²SCAN": 0.4514, "LDA": 0.4498, "PBE0": 0.4515, "ωB97M-V": 0.4519, "Hartree–Fock": 0.4533, "MP2": 0.4519, "CCSD(T)": 0.4521, "ZBL": 0.4325, "Kr–C": 0.46, "Molière": 0.4691}, "formulas'_errors_in_%_of_r²SCAN's_distance": {"ZBL": -4.2, "Kr–C": 1.9, "Molière": 3.9}, "of_the_methods_but_Hartree–Fock": {"spread_in_%_of_r²SCAN's_distance": 0.5, "against_ZBL": "all stop the atoms farther apart"}}, {"energy_eV": 1000, "distance_Å": {"r²SCAN": 0.2715, "LDA": 0.2709, "PBE0": 0.2715, "ωB97M-V": 0.2716, "Hartree–Fock": 0.2721, "MP2": 0.2717, "CCSD(T)": 0.2717, "ZBL": 0.2562, "Kr–C": 0.2674, "Molière": 0.2631}, "formulas'_errors_in_%_of_r²SCAN's_distance": {"ZBL": -5.6, "Kr–C": -1.5, "Molière": -3.1}, "of_the_methods_but_Hartree–Fock": {"spread_in_%_of_r²SCAN's_distance": 0.3, "against_ZBL": "all stop the atoms farther apart"}}, {"energy_eV": 3000, "distance_Å": {"r²SCAN": 0.1473, "LDA": 0.1472, "PBE0": 0.1473, "ωB97M-V": 0.1473, "Hartree–Fock": 0.1475, "MP2": 0.1473, "CCSD(T)": 0.1474, "ZBL": 0.1428, "Kr–C": 0.1472, "Molière": 0.1434}, "formulas'_errors_in_%_of_r²SCAN's_distance": {"ZBL": -3.1, "Kr–C": -0.1, "Molière": -2.7}, "of_the_methods_but_Hartree–Fock": {"spread_in_%_of_r²SCAN's_distance": 0.1, "against_ZBL": "all stop the atoms farther apart"}}]}, "momentum_transfer_cross_section": {"about": "The classical scattering integral of 1 − cos θ over the impact area, at that energy in the centre-of-mass frame, by our own quadrature. A calculated curve counts only where it's positive, so the pair's attraction is left out. The nuclear stopping is the energy that the moving atom loses to one at rest, integrated over the impact area, and so is that area times half its loss in a head-on collision. It's for the elements' mean masses, and leaves out electronic stopping.", "values": [{"energy_eV": 100, "area_Å²": {"r²SCAN": 1.97, "LDA": 1.94, "PBE0": 1.97, "ωB97M-V": 1.97, "Hartree–Fock": 2.0, "MP2": 1.97, "CCSD(T)": 1.98, "ZBL": 1.69, "Kr–C": 1.95, "Molière": 2.28}, "formulas'_errors_in_%_of_r²SCAN's_area": {"ZBL": -14.3, "Kr–C": -1.1, "Molière": 15.5}, "nuclear_stopping": {"Be on Ar": {"energy_in_the_laboratory_eV": 123, "eV_Å²": {"r²SCAN": 72.7, "ZBL": 62.3}}, "Ar on Be": {"energy_in_the_laboratory_eV": 543, "eV_Å²": {"r²SCAN": 322.0, "ZBL": 276.0}}}}, {"energy_eV": 300, "area_Å²": {"r²SCAN": 0.893, "LDA": 0.884, "PBE0": 0.893, "ωB97M-V": 0.896, "Hartree–Fock": 0.902, "MP2": 0.896, "CCSD(T)": 0.896, "ZBL": 0.799, "Kr–C": 0.913, "Molière": 0.997}, "formulas'_errors_in_%_of_r²SCAN's_area": {"ZBL": -10.5, "Kr–C": 2.3, "Molière": 11.6}, "nuclear_stopping": {"Be on Ar": {"energy_in_the_laboratory_eV": 368, "eV_Å²": {"r²SCAN": 98.6, "ZBL": 88.3}}, "Ar on Be": {"energy_in_the_laboratory_eV": 1630, "eV_Å²": {"r²SCAN": 437.0, "ZBL": 391.0}}}}, {"energy_eV": 1000, "area_Å²": {"r²SCAN": 0.34, "LDA": 0.338, "PBE0": 0.34, "ωB97M-V": 0.34, "Hartree–Fock": 0.342, "MP2": 0.34, "CCSD(T)": 0.341, "ZBL": 0.305, "Kr–C": 0.339, "Molière": 0.34}, "formulas'_errors_in_%_of_r²SCAN's_area": {"ZBL": -10.1, "Kr–C": -0.1, "Molière": 0.0}, "nuclear_stopping": {"Be on Ar": {"energy_in_the_laboratory_eV": 1226, "eV_Å²": {"r²SCAN": 125.0, "ZBL": 112.0}}, "Ar on Be": {"energy_in_the_laboratory_eV": 5433, "eV_Å²": {"r²SCAN": 554.0, "ZBL": 498.0}}}}, {"energy_eV": 3000, "area_Å²": {"r²SCAN": 0.117, "LDA": 0.117, "PBE0": 0.117, "ωB97M-V": 0.117, "Hartree–Fock": 0.118, "MP2": 0.117, "CCSD(T)": 0.117, "ZBL": 0.107, "Kr–C": 0.115, "Molière": 0.111}, "formulas'_errors_in_%_of_r²SCAN's_area": {"ZBL": -8.9, "Kr–C": -1.8, "Molière": -5.5}, "nuclear_stopping": {"Be on Ar": {"energy_in_the_laboratory_eV": 3677, "eV_Å²": {"r²SCAN": 129.0, "ZBL": 118.0}}, "Ar on Be": {"energy_in_the_laboratory_eV": 16298, "eV_Å²": {"r²SCAN": 574.0, "ZBL": 523.0}}}}]}, "electronic_states": {"about": "In r²SCAN. The screening is the energy as a share of the bare nuclei's repulsion. The spin is the excess of electrons with one spin over those with the other, or 2S. Where S² is well over S(S + 1), the determinant mixes several spin states, and its spin needn't be the true ground state's. Other methods' spins are given where their lowest configuration's differs. A dipole is positive if the second atom's end is. The next configuration's energy is over the lowest's, and is given only where one that was run lies within 1 eV. It has to differ in its numbers of σ, π, δ or φ electrons, or of doubly filled orbitals.", "values": [{"distance_Å": 0.07, "screening": 0.63, "electrons": "12 σ, 10 π", "spin": 4, "S²": 6.0, "highest_filled_level_eV": -3.03, "dipole_D": 2.16, "next_configuration_eV": 0.02, "starts_tried": 25}, {"distance_Å": 0.1, "screening": 0.535, "electrons": "12 σ, 10 π", "spin": 4, "S²": 6.0, "highest_filled_level_eV": -3.19, "dipole_D": 2.63, "next_configuration_eV": 0.67, "starts_tried": 16}, {"distance_Å": 0.125, "screening": 0.472, "electrons": "13 σ, 9 π", "spin": 2, "S²": 2.03, "highest_filled_level_eV": -3.07, "dipole_D": 2.57, "next_configuration_eV": 0.59, "starts_tried": 20}, {"distance_Å": 0.15, "screening": 0.421, "electrons": "13 σ, 9 π", "spin": 2, "S²": 2.01, "highest_filled_level_eV": -3.02, "dipole_D": 2.54, "starts_tried": 17}, {"distance_Å": 0.2, "screening": 0.344, "electrons": "13 σ, 9 π", "spin": 2, "S²": 2.0, "highest_filled_level_eV": -2.95, "dipole_D": 2.49, "next_configuration_eV": 0.73, "starts_tried": 17}, {"distance_Å": 0.25, "screening": 0.285, "electrons": "13 σ, 9 π", "spin": 2, "S²": 2.0, "highest_filled_level_eV": -2.88, "dipole_D": 2.35, "next_configuration_eV": 0.05, "starts_tried": 15}, {"distance_Å": 0.3, "screening": 0.234, "electrons": "12 σ, 10 π", "spin": 2, "S²": 2.0, "highest_filled_level_eV": -1.74, "dipole_D": -3.75, "next_configuration_eV": 0.56, "starts_tried": 13}, {"distance_Å": 0.35, "screening": 0.192, "electrons": "12 σ, 10 π", "spin": 2, "S²": 2.0, "highest_filled_level_eV": -1.99, "dipole_D": -3.37, "next_configuration_eV": 0.95, "starts_tried": 11}, {"distance_Å": 0.4, "screening": 0.158, "electrons": "12 σ, 10 π", "spin": 2, "S²": 2.0, "highest_filled_level_eV": -2.16, "dipole_D": -3.05, "starts_tried": 11}, {"distance_Å": 0.45, "screening": 0.131, "electrons": "12 σ, 10 π", "spin": 2, "S²": 2.0, "highest_filled_level_eV": -2.26, "dipole_D": -2.78, "starts_tried": 11}, {"distance_Å": 0.5, "screening": 0.111, "electrons": "12 σ, 10 π", "spin": 2, "S²": 2.0, "highest_filled_level_eV": -2.31, "dipole_D": -2.56, "next_configuration_eV": 0.88, "starts_tried": 12}, {"distance_Å": 0.6, "screening": 0.084, "electrons": "13 σ, 9 π", "spin": 2, "S²": 2.01, "highest_filled_level_eV": -3.17, "dipole_D": 1.3, "next_configuration_eV": 0.25, "starts_tried": 13}, {"distance_Å": 0.7, "screening": 0.0663, "electrons": "13 σ, 9 π", "spin": 2, "S²": 2.01, "highest_filled_level_eV": -2.49, "dipole_D": 0.83, "spin_in_other_methods": {"LDA": 0, "ωB97M-V": 0, "MP2": 0, "CCSD(T)": 0}, "next_configuration_eV": 0.41, "starts_tried": 11}, {"distance_Å": 0.8, "screening": 0.0517, "electrons": "14 σ, 8 π", "spin": 0, "S²": 0.0, "highest_filled_level_eV": -3.78, "dipole_D": 5.13, "next_configuration_eV": 0.75, "starts_tried": 9}, {"distance_Å": 0.9, "screening": 0.0388, "electrons": "14 σ, 8 π", "spin": 0, "S²": 0.0, "highest_filled_level_eV": -3.84, "dipole_D": 5.41, "starts_tried": 8}, {"distance_Å": 1.0, "screening": 0.0284, "electrons": "14 σ, 8 π", "spin": 0, "S²": 0.0, "highest_filled_level_eV": -3.82, "dipole_D": 5.56, "starts_tried": 8}, {"distance_Å": 1.1, "screening": 0.0205, "electrons": "14 σ, 8 π", "spin": 0, "S²": 0.0, "highest_filled_level_eV": -3.78, "dipole_D": 5.71, "starts_tried": 8}, {"distance_Å": 1.2, "screening": 0.0148, "electrons": "14 σ, 8 π", "spin": 0, "S²": 0.0, "highest_filled_level_eV": -3.75, "dipole_D": 5.84, "next_configuration_eV": 0.93, "starts_tried": 8}, {"distance_Å": 1.3, "screening": 0.0109, "electrons": "14 σ, 8 π", "spin": 0, "S²": 0.0, "highest_filled_level_eV": -3.72, "dipole_D": 5.93, "next_configuration_eV": 0.8, "starts_tried": 8}, {"distance_Å": 1.4, "screening": 0.00809, "electrons": "14 σ, 8 π", "spin": 0, "S²": 0.0, "highest_filled_level_eV": -3.72, "dipole_D": 5.96, "next_configuration_eV": 0.71, "starts_tried": 8}, {"distance_Å": 1.5, "screening": 0.0062, "electrons": "14 σ, 8 π", "spin": 0, "S²": 0.0, "highest_filled_level_eV": -3.74, "dipole_D": 5.9, "next_configuration_eV": 0.67, "starts_tried": 8}, {"distance_Å": 1.6, "screening": 0.00489, "electrons": "14 σ, 8 π", "spin": 0, "S²": 0.0, "highest_filled_level_eV": -3.8, "dipole_D": 5.74, "next_configuration_eV": 0.69, "starts_tried": 8}, {"distance_Å": 1.8, "screening": 0.00331, "electrons": "14 σ, 8 π", "spin": 0, "S²": 0.0, "highest_filled_level_eV": -4.0, "dipole_D": 5.09, "next_configuration_eV": 0.83, "starts_tried": 7}, {"distance_Å": 2.0, "screening": 0.0024, "electrons": "14 σ, 8 π", "spin": 0, "S²": 0.0, "highest_filled_level_eV": -4.3, "dipole_D": 4.17, "starts_tried": 7}, {"distance_Å": 2.2, "screening": 0.00176, "electrons": "14 σ, 8 π", "spin": 0, "S²": 0.0, "highest_filled_level_eV": -4.62, "dipole_D": 3.2, "starts_tried": 7}, {"distance_Å": 2.4, "screening": 0.00125, "electrons": "14 σ, 8 π", "spin": 0, "S²": 0.0, "highest_filled_level_eV": -4.92, "dipole_D": 2.33, "starts_tried": 7}, {"distance_Å": 2.6, "screening": 0.000864, "electrons": "14 σ, 8 π", "spin": 0, "S²": 0.0, "highest_filled_level_eV": -5.17, "dipole_D": 1.64, "starts_tried": 7}, {"distance_Å": 2.8, "screening": 0.000569, "electrons": "14 σ, 8 π", "spin": 0, "S²": 0.0, "highest_filled_level_eV": -5.36, "dipole_D": 1.12, "starts_tried": 7}, {"distance_Å": 3.0, "screening": 0.000356, "electrons": "14 σ, 8 π", "spin": 0, "S²": 0.0, "highest_filled_level_eV": -5.49, "dipole_D": 0.75, "starts_tried": 7}, {"distance_Å": 3.25, "screening": 0.000183, "electrons": "14 σ, 8 π", "spin": 0, "S²": 0.0, "highest_filled_level_eV": -5.6, "dipole_D": 0.44, "starts_tried": 7}, {"distance_Å": 3.5, "screening": 8.27e-05, "electrons": "14 σ, 8 π", "spin": 0, "S²": 0.0, "highest_filled_level_eV": -5.67, "dipole_D": 0.25, "starts_tried": 7}]}, "convergence_with_the_basis": [{"distance_Å": 0.15, "r²SCAN_eV": {"double_zeta": 2921.7, "triple_zeta": 2911.9, "quadruple_zeta": 2911.4}, "triple_over_quadruple_in_%": 0.0}, {"distance_Å": 0.45, "r²SCAN_eV": {"double_zeta": 304.2, "triple_zeta": 302.4, "quadruple_zeta": 302.4}, "triple_over_quadruple_in_%": 0.0}, {"distance_Å": 1.0, "r²SCAN_eV": {"double_zeta": 29.95, "triple_zeta": 29.46, "quadruple_zeta": 29.43}, "triple_over_quadruple_in_%": 0.1}, {"distance_Å": 1.6, "r²SCAN_eV": {"double_zeta": 3.316, "triple_zeta": 3.17, "quadruple_zeta": 3.154}, "triple_over_quadruple_in_%": 0.5}], "against_VASP": {"about": "How close VASP's PAW files can come. These are other runs than those above: r²SCAN without spin and with Fermi smearing of 0.3 eV, for the pair and its atoms, so that both codes treat spin and occupations alike. The values are free energies. VASP had its PBE-made files, a cubic box of 11 Å and the stated cutoff. Its error is against PySCF with all electrons, and includes those of its frozen cores, its overlapping spheres, its cutoff and its box, and that of PySCF's basis. The box's reached 3.5% in tests with Cs, at 3 eV. VASP's error is given as a percentage only where the all-electron repulsion is over 3 eV. A null is a run that didn't converge or finish, as VASP's may not where its spheres overlap far.", "values": [{"distance_Å": 0.5, "all_electrons_eV": 230.8, "VASP_eV": {"Be and Ar at 400 eV": 207.7, "Be_sv and Ar at 400 eV": 173.2, "Be_sv_GW and Ar_GW at 900 eV": 235.2}, "error_in_%": {"Be and Ar at 400 eV": -10.0, "Be_sv and Ar at 400 eV": -25.0, "Be_sv_GW and Ar_GW at 900 eV": 1.9}}, {"distance_Å": 0.6, "all_electrons_eV": 145.4, "VASP_eV": {"Be and Ar at 400 eV": 149.0, "Be_sv and Ar at 400 eV": 117.2, "Be_sv_GW and Ar_GW at 900 eV": 143.9}, "error_in_%": {"Be and Ar at 400 eV": 2.5, "Be_sv and Ar at 400 eV": -19.4, "Be_sv_GW and Ar_GW at 900 eV": -1.0}}, {"distance_Å": 0.7, "all_electrons_eV": 98.23, "VASP_eV": {"Be and Ar at 400 eV": 105.3, "Be_sv and Ar at 400 eV": 86.48, "Be_sv_GW and Ar_GW at 900 eV": 95.19}, "error_in_%": {"Be and Ar at 400 eV": 7.2, "Be_sv and Ar at 400 eV": -12.0, "Be_sv_GW and Ar_GW at 900 eV": -3.1}}, {"distance_Å": 0.8, "all_electrons_eV": 66.89, "VASP_eV": {"Be and Ar at 400 eV": 71.81, "Be_sv and Ar at 400 eV": 63.56, "Be_sv_GW and Ar_GW at 900 eV": 65.12}, "error_in_%": {"Be and Ar at 400 eV": 7.4, "Be_sv and Ar at 400 eV": -5.0, "Be_sv_GW and Ar_GW at 900 eV": -2.6}}, {"distance_Å": 0.9, "all_electrons_eV": 44.69, "VASP_eV": {"Be and Ar at 400 eV": 47.22, "Be_sv and Ar at 400 eV": 44.77, "Be_sv_GW and Ar_GW at 900 eV": 44.27}, "error_in_%": {"Be and Ar at 400 eV": 5.6, "Be_sv and Ar at 400 eV": 0.2, "Be_sv_GW and Ar_GW at 900 eV": -0.9}}, {"distance_Å": 1.0, "all_electrons_eV": 29.43, "VASP_eV": {"Be and Ar at 400 eV": 30.4, "Be_sv and Ar at 400 eV": 30.17, "Be_sv_GW and Ar_GW at 900 eV": 29.69}, "error_in_%": {"Be and Ar at 400 eV": 3.3, "Be_sv and Ar at 400 eV": 2.5, "Be_sv_GW and Ar_GW at 900 eV": 0.9}}, {"distance_Å": 1.1, "all_electrons_eV": 19.32, "VASP_eV": {"Be and Ar at 400 eV": 19.57, "Be_sv and Ar at 400 eV": 19.8, "Be_sv_GW and Ar_GW at 900 eV": 19.75}, "error_in_%": {"Be and Ar at 400 eV": 1.3, "Be_sv and Ar at 400 eV": 2.4, "Be_sv_GW and Ar_GW at 900 eV": 2.2}}, {"distance_Å": 1.2, "all_electrons_eV": 12.79, "VASP_eV": {"Be and Ar at 400 eV": 12.8, "Be_sv and Ar at 400 eV": 12.99, "Be_sv_GW and Ar_GW at 900 eV": 13.11}, "error_in_%": {"Be and Ar at 400 eV": 0.1, "Be_sv and Ar at 400 eV": 1.6, "Be_sv_GW and Ar_GW at 900 eV": 2.5}}, {"distance_Å": 1.3, "all_electrons_eV": 8.607, "VASP_eV": {"Be and Ar at 400 eV": 8.562, "Be_sv and Ar at 400 eV": 8.689, "Be_sv_GW and Ar_GW at 900 eV": 8.766}, "error_in_%": {"Be and Ar at 400 eV": -0.5, "Be_sv and Ar at 400 eV": 1.0, "Be_sv_GW and Ar_GW at 900 eV": 1.9}}, {"distance_Å": 1.4, "all_electrons_eV": 5.941, "VASP_eV": {"Be and Ar at 400 eV": 5.894, "Be_sv and Ar at 400 eV": 5.983, "Be_sv_GW and Ar_GW at 900 eV": 6.004}, "error_in_%": {"Be and Ar at 400 eV": -0.8, "Be_sv and Ar at 400 eV": 0.7, "Be_sv_GW and Ar_GW at 900 eV": 1.1}}, {"distance_Å": 1.5, "all_electrons_eV": 4.233, "VASP_eV": {"Be and Ar at 400 eV": 4.196, "Be_sv and Ar at 400 eV": 4.239, "Be_sv_GW and Ar_GW at 900 eV": 4.255}, "error_in_%": {"Be and Ar at 400 eV": -0.9, "Be_sv and Ar at 400 eV": 0.1, "Be_sv_GW and Ar_GW at 900 eV": 0.5}}, {"distance_Å": 1.6, "all_electrons_eV": 3.126, "VASP_eV": {"Be and Ar at 400 eV": 3.098, "Be_sv and Ar at 400 eV": 3.12, "Be_sv_GW and Ar_GW at 900 eV": 3.131}, "error_in_%": {"Be and Ar at 400 eV": -0.9, "Be_sv and Ar at 400 eV": -0.2, "Be_sv_GW and Ar_GW at 900 eV": 0.2}}]}, "run_times": ["a free atom's levels in PySCF, in r²SCAN and then Hartree–Fock, to choose its frozen core, 2 runs (1 atoms): 2 to 3 s each on 16 vCPUs (AMD EPYC).", "all-electron runs of a free atom in PySCF: a search of its configurations in r²SCAN, and then LDA, PBE0, ωB97M-V, Hartree–Fock, MP2 and CCSD(T), 2 runs (1 atoms): 8 to 14 s each on 16 vCPUs (AMD EPYC).", "all-electron runs of the pair at each distance in PySCF: a search of its configurations in r²SCAN, and then LDA, PBE0, ωB97M-V, Hartree–Fock, MP2 and CCSD(T) (2 atoms): 498 s on 16 vCPUs (AMD EPYC).", "a search of the pair's configurations, in all-electron Hartree–Fock in PySCF (2 atoms): 30 s on 16 vCPUs (AMD EPYC).", "all-electron r²SCAN single points without spin in PySCF, of the pair and its atoms (2 atoms): 27 s on 16 vCPUs (Intel Xeon)."]}